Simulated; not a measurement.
{"pair": "Sc–Ta", "atomic_numbers": [21, 73], "series": ["Short-range repulsion between Sc and another atom", "Short-range repulsion between Ta and another atom"], "about": "The energy of two neutral atoms as they're pushed together, over that of the separate atoms in the same method. It sets how an ion scatters and slows in plasma etching, sputtering and implantation. Each value is that of the lowest electronic state found with the nuclei at rest. A real collision can be too fast to stay in that state, and can eject electrons, and in a solid the neighbours change the last few eV.", "method": "All-electron calculations in PySCF, spin-unrestricted, with scalar relativity (spin-free X2C), Gaussian nuclei, density fitting and no spin–orbit coupling. The basis is Dyall's uncontracted all-electron triple-zeta one, to which we added even-tempered diffuse functions, and d and f functions in its gaps. It has no counterpoise correction. Of the functionals, r²SCAN is the main one, and only ωB97M-V has a term for dispersion.", "search": "At each distance r²SCAN searched the spins and the numbers of filled σ, π, δ and φ orbitals, in the like double-zeta basis, with real orbitals and the symmetry C2v. It moved one electron at a time, tried the neighbouring distances' configurations and orbitals, and tried opposite spins on the two atoms. The other methods ranked up to twelve of its configurations within 2 eV of its lowest, in that basis. Its own lowest few and each of theirs were then run in the triple-zeta basis, where each method gives its lowest. They all start from r²SCAN's orbitals, so they can miss a state that it puts higher or lacks, as where Hartree–Fock would part the two spins further, or slide into another of the same symmetry. No solution's stability was tested, so one may be a saddle point, and too high. For each free atom, up to eight within 2 eV were run in every method. A d-block atom was also run from every high-spin filling of its s and d orbitals, and of their hybrids. Under about 100 eV, Hartree–Fock then made a like search of its own for the pair, and gives the lower of its two results. MP2 and CCSD(T) weren't run on that search's states.", "correlated_methods": "CCSD(T) is unrestricted MP2 in the triple-zeta basis, plus the difference between CCSD(T) and MP2 in the double-zeta one, without its highest empty orbitals. For the pair it's the lowest over the configurations that are lowest in r²SCAN, ωB97M-V or MP2. A run with an amplitude over 0.6 has broken down, and isn't counted, for the pair or for an atom. CCSD(T) also needs the same Hartree–Fock determinant in both bases. So under 100 eV it isn't given where a jump in the difference between their MP2 correlation energies suggests otherwise, as at about 0.2% of points. MP2 and CCSD(T) correlate the outer 38 of the 94 electrons, and are given only at distances where a gap still lies between those and the rest. In MP2 tests of four heavy pairs that freeze shallow shells, that raised the repulsion by up to 4% at 20 to 110 eV, and by up to 16% at a few eV.", "formulas": "ZBL, Kr–C and Molière aren't calculations of this pair. They're the general screened Coulomb formulas that simulators of sputtering and implantation use, with the last two on Firsov's screening length, as in SDTrimSP's manual (Mutzke et al., report IPP 2019-02).", "numerical_checks": "A sample of 89 pairs was searched again, about twice as widely. Atoms with open d shells are the hardest to search, and there is one such atom in 39 of those pairs, and two in 14. Of the sample's 1845 distances, the second search was over 0.05 eV lower at 5 (at worst by 0.08 eV, for Mg–La at 2.2 Å, or 4% of its energy of 2.11 eV), and the first at 4 (at worst by 0.12 eV, for Br–Zr at 2 Å, or 7.1% of its energy of -1.67 eV). At 24 test geometries of 12 pairs, a much finer grid, exact integrals on the same density, and dropping fewer nearly dependent functions each moved r²SCAN's repulsion by at most 0.004 eV, and at most 0.7%.", "lab_check": "This sort of pair hasn't been checked against measurements, which we have only for pairs of noble gases. Pairs of noble gases missed our check against 26 curves of 14 pairs, which were fitted to the scattering of fast beams between 1954 and 1974, and mostly come from one review (Leonas, Sov. Phys. Usp. 15, 266 (1973)). At the middles of those curves, from 0.4 to 78 eV, r²SCAN's closest approach is off by a mean 5.4% (the mark was 5%, the signed mean is +3.7% and the worst 13%), CCSD(T)'s by 5.4% and the ZBL formula's by 9.7%. In its changes between pairs, of a mean 0.61 Å, r²SCAN is off by 21% (the mark was a third), with the right sign in 219 of the 222 over 0.1 Å.", "doubts": ["All the methods lack spin–orbit coupling, which is strong in Ta. In rough tests of six pairs with W, Pt, Pb or Bi (smeared r²SCAN without spin, in the double-zeta basis), it raised the repulsion by 8 to 48% at 2 to 5 eV, and moved it by up to 5% near 35 eV, and by at most 0.6% over 200 eV. So the last few eV are probably too low, and the free atom's spin needn't be the real one's.", "Some of these results are doubtful; see the notes after them."], "free_atoms_in_r²SCAN": {"Sc": {"spin": 1, "highest_filled_level_eV": -3.69}, "Ta": {"spin": 3, "highest_filled_level_eV": -4.72}}, "energies_eV": [{"distance_Å": 0.3, "r²SCAN": 8670.5, "LDA": 8652.9, "PBE0": 8666.4, "ωB97M-V": 8670.9, "Hartree–Fock": 8672.5, "ZBL": 9474.1, "Kr–C": 8849.8, "Molière": 9405.4}, {"distance_Å": 0.35, "r²SCAN": 5779.3, "LDA": 5764.4, "PBE0": 5776.3, "ωB97M-V": 5780.3, "Hartree–Fock": 5782.5, "ZBL": 6353.3, "Kr–C": 5916.2, "Molière": 6579.1}, {"distance_Å": 0.4, "r²SCAN": 3953.9, "LDA": 3941.2, "PBE0": 3951.5, "ωB97M-V": 3954.8, "Hartree–Fock": 3957.1, "MP2": 3952.3, "CCSD(T)": 3954.1, "ZBL": 4409.3, "Kr–C": 4084.1, "Molière": 4745.6}, {"distance_Å": 0.45, "r²SCAN": 2755.9, "LDA": 2745.5, "PBE0": 2754.3, "ωB97M-V": 2756.8, "Hartree–Fock": 2758.8, "MP2": 2752.2, "CCSD(T)": 2754.7, "ZBL": 3145.4, "Kr–C": 2893.3, "Molière": 3498.7}, {"distance_Å": 0.5, "r²SCAN": 1968.9, "LDA": 1960.1, "PBE0": 1968.0, "ωB97M-V": 1970.0, "Hartree–Fock": 1972.6, "MP2": 1964.7, "CCSD(T)": 1967.7, "ZBL": 2294.5, "Kr–C": 2094.3, "Molière": 2621.1}, {"distance_Å": 0.6, "r²SCAN": 1076.4, "LDA": 1069.5, "PBE0": 1076.4, "ωB97M-V": 1077.9, "Hartree–Fock": 1082.2, "MP2": 1072.7, "CCSD(T)": 1076.2, "ZBL": 1286.5, "Kr–C": 1155.3, "Molière": 1522.1}, {"distance_Å": 0.7, "r²SCAN": 620.4, "LDA": 614.7, "PBE0": 620.8, "ωB97M-V": 622.1, "Hartree–Fock": 627.7, "MP2": 617.2, "CCSD(T)": 620.8, "ZBL": 760.2, "Kr–C": 672.0, "Molière": 912.0}, {"distance_Å": 0.8, "r²SCAN": 364.2, "LDA": 359.2, "PBE0": 364.7, "ωB97M-V": 365.9, "Hartree–Fock": 372.5, "MP2": 360.9, "CCSD(T)": 364.9, "ZBL": 467.1, "Kr–C": 406.3, "Molière": 558.5}, {"distance_Å": 0.9, "r²SCAN": 217.9, "LDA": 213.8, "PBE0": 219.0, "ωB97M-V": 220.5, "Hartree–Fock": 227.7, "MP2": 215.0, "CCSD(T)": 219.6, "ZBL": 295.9, "Kr–C": 252.8, "Molière": 347.6}, {"distance_Å": 1.0, "r²SCAN": 133.0, "LDA": 129.6, "PBE0": 134.1, "ωB97M-V": 135.4, "Hartree–Fock": 142.5, "MP2": 130.8, "CCSD(T)": 134.9, "ZBL": 192.2, "Kr–C": 160.6, "Molière": 219.0}, {"distance_Å": 1.1, "r²SCAN": 83.09, "LDA": 79.96, "PBE0": 84.01, "ωB97M-V": 85.26, "Hartree–Fock": 91.85, "MP2": 81.22, "CCSD(T)": 84.9, "ZBL": 127.6, "Kr–C": 103.7, "Molière": 139.4}, {"distance_Å": 1.2, "r²SCAN": 52.14, "LDA": 49.3, "PBE0": 52.92, "ωB97M-V": 54.0, "Hartree–Fock": 60.28, "MP2": 50.64, "CCSD(T)": 53.97, "ZBL": 86.41, "Kr–C": 67.82, "Molière": 89.49}, {"distance_Å": 1.3, "r²SCAN": 31.85, "LDA": 29.08, "PBE0": 32.48, "ωB97M-V": 33.46, "Hartree–Fock": 39.51, "MP2": 30.48, "CCSD(T)": 33.57, "ZBL": 59.54, "Kr–C": 44.77, "Molière": 57.85}, {"distance_Å": 1.4, "r²SCAN": 18.65, "LDA": 16.09, "PBE0": 19.25, "ωB97M-V": 20.22, "Hartree–Fock": 25.87, "MP2": 17.47, "CCSD(T)": 20.25, "ZBL": 41.7, "Kr–C": 29.78, "Molière": 37.61}, {"distance_Å": 1.5, "r²SCAN": 10.24, "LDA": 7.877, "PBE0": 10.82, "ωB97M-V": 11.77, "Hartree–Fock": 17.01, "MP2": 9.283, "CCSD(T)": 11.71, "ZBL": 29.63, "Kr–C": 19.94, "Molière": 24.58}, {"distance_Å": 1.6, "r²SCAN": 5.04, "LDA": 2.856, "PBE0": 5.624, "ωB97M-V": 6.549, "Hartree–Fock": 11.26, "MP2": 4.286, "CCSD(T)": 6.395, "ZBL": 21.35, "Kr–C": 13.41, "Molière": 16.14}, {"distance_Å": 1.8, "r²SCAN": 0.037, "LDA": -1.825, "PBE0": 0.548, "ωB97M-V": 1.439, "Hartree–Fock": 5.371, "MP2": -0.155, "CCSD(T)": 1.234, "ZBL": 11.48, "Kr–C": 6.151, "Molière": 7.034}, {"distance_Å": 2.0, "r²SCAN": -1.754, "LDA": -3.377, "PBE0": -1.177, "ωB97M-V": -0.218, "Hartree–Fock": 2.916, "MP2": -2.357, "CCSD(T)": -0.538, "ZBL": 6.417, "Kr–C": 2.858, "Molière": 3.104}, {"distance_Å": 2.2, "r²SCAN": -2.124, "LDA": -3.564, "PBE0": -1.502, "ωB97M-V": -0.461, "Hartree–Fock": 1.45, "MP2": -1.218, "CCSD(T)": -0.746, "ZBL": 3.7, "Kr–C": 1.342, "Molière": 1.384}], "closest_approach": {"about": "The turning point of a head-on collision with that energy in the centre-of-mass frame, by interpolating each method's energies.", "values": [{"energy_eV": 1, "distance_Å": {"r²SCAN": 1.741, "LDA": 1.657, "PBE0": 1.77, "ωB97M-V": 1.832, "MP2": 1.731, "CCSD(T)": 1.816, "ZBL": 2.71, "Kr–C": 2.278, "Molière": 2.281}, "formulas'_errors_in_%_of_r²SCAN's_distance": {"ZBL": 55.6, "Kr–C": 30.9, "Molière": 31.0}, "of_the_methods_but_Hartree–Fock": {"spread_in_%_of_r²SCAN's_distance": 10.1, "against_ZBL": "all stop the atoms closer together"}}, {"energy_eV": 3, "distance_Å": {"r²SCAN": 1.659, "LDA": 1.596, "PBE0": 1.678, "ωB97M-V": 1.713, "Hartree–Fock": 1.991, "MP2": 1.641, "CCSD(T)": 1.706, "ZBL": 2.279, "Kr–C": 1.987, "Molière": 2.008}, "formulas'_errors_in_%_of_r²SCAN's_distance": {"ZBL": 37.3, "Kr–C": 19.8, "Molière": 21.0}, "of_the_methods_but_Hartree–Fock": {"spread_in_%_of_r²SCAN's_distance": 7.1, "against_ZBL": "all stop the atoms closer together"}}, {"energy_eV": 10, "distance_Å": {"r²SCAN": 1.504, "LDA": 1.469, "PBE0": 1.513, "ωB97M-V": 1.529, "Hartree–Fock": 1.63, "MP2": 1.489, "CCSD(T)": 1.527, "ZBL": 1.846, "Kr–C": 1.675, "Molière": 1.715}, "formulas'_errors_in_%_of_r²SCAN's_distance": {"ZBL": 22.8, "Kr–C": 11.4, "Molière": 14.0}, "of_the_methods_but_Hartree–Fock": {"spread_in_%_of_r²SCAN's_distance": 4.0, "against_ZBL": "all stop the atoms closer together"}}, {"energy_eV": 30, "distance_Å": {"r²SCAN": 1.312, "LDA": 1.294, "PBE0": 1.316, "ωB97M-V": 1.322, "Hartree–Fock": 1.365, "MP2": 1.303, "CCSD(T)": 1.323, "ZBL": 1.496, "Kr–C": 1.398, "Molière": 1.453}, "formulas'_errors_in_%_of_r²SCAN's_distance": {"ZBL": 14.1, "Kr–C": 6.6, "Molière": 10.8}, "of_the_methods_but_Hartree–Fock": {"spread_in_%_of_r²SCAN's_distance": 2.2, "against_ZBL": "all stop the atoms closer together"}}, {"energy_eV": 100, "distance_Å": {"r²SCAN": 1.06, "LDA": 1.053, "PBE0": 1.062, "ωB97M-V": 1.065, "Hartree–Fock": 1.08, "MP2": 1.056, "CCSD(T)": 1.064, "ZBL": 1.162, "Kr–C": 1.109, "Molière": 1.175}, "formulas'_errors_in_%_of_r²SCAN's_distance": {"ZBL": 9.6, "Kr–C": 4.5, "Molière": 10.8}, "of_the_methods_but_Hartree–Fock": {"spread_in_%_of_r²SCAN's_distance": 1.1, "against_ZBL": "all stop the atoms closer together"}}, {"energy_eV": 300, "distance_Å": {"r²SCAN": 0.837, "LDA": 0.834, "PBE0": 0.838, "ωB97M-V": 0.839, "Hartree–Fock": 0.843, "MP2": 0.835, "CCSD(T)": 0.838, "ZBL": 0.897, "Kr–C": 0.863, "Molière": 0.932}, "formulas'_errors_in_%_of_r²SCAN's_distance": {"ZBL": 7.1, "Kr–C": 3.1, "Molière": 11.3}, "of_the_methods_but_Hartree–Fock": {"spread_in_%_of_r²SCAN's_distance": 0.5, "against_ZBL": "all stop the atoms closer together"}}, {"energy_eV": 1000, "distance_Å": {"r²SCAN": 0.613, "LDA": 0.612, "PBE0": 0.613, "ωB97M-V": 0.613, "Hartree–Fock": 0.614, "MP2": 0.612, "CCSD(T)": 0.613, "ZBL": 0.647, "Kr–C": 0.626, "Molière": 0.682}, "formulas'_errors_in_%_of_r²SCAN's_distance": {"ZBL": 5.5, "Kr–C": 2.1, "Molière": 11.2}, "of_the_methods_but_Hartree–Fock": {"spread_in_%_of_r²SCAN's_distance": 0.2, "against_ZBL": "all stop the atoms closer together"}}, {"energy_eV": 3000, "distance_Å": {"r²SCAN": 0.4379, "LDA": 0.4374, "PBE0": 0.4378, "ωB97M-V": 0.438, "Hartree–Fock": 0.4381, "MP2": 0.4377, "CCSD(T)": 0.4378, "ZBL": 0.4573, "Kr–C": 0.4446, "Molière": 0.4763}, "formulas'_errors_in_%_of_r²SCAN's_distance": {"ZBL": 4.4, "Kr–C": 1.5, "Molière": 8.8}, "of_the_methods_but_Hartree–Fock": {"spread_in_%_of_r²SCAN's_distance": 0.1, "against_ZBL": "all stop the atoms closer together"}}]}, "momentum_transfer_cross_section": {"about": "The classical scattering integral of 1 − cos θ over the impact area, at that energy in the centre-of-mass frame, by our own quadrature. A calculated curve counts only where it's positive, so the pair's attraction is left out. The nuclear stopping is the energy that the moving atom loses to one at rest, integrated over the impact area, and so is that area times half its loss in a head-on collision. It's for the elements' mean masses, and leaves out electronic stopping.", "values": [{"energy_eV": 100, "area_Å²": {"r²SCAN": 4.09, "LDA": 4.03, "PBE0": 4.1, "ωB97M-V": 4.12, "MP2": 4.05, "CCSD(T)": 4.12, "ZBL": 4.94, "Kr–C": 4.45, "Molière": 4.93}, "formulas'_errors_in_%_of_r²SCAN's_area": {"ZBL": 20.8, "Kr–C": 8.9, "Molière": 20.6}, "nuclear_stopping": {"Sc on Ta": {"energy_in_the_laboratory_eV": 125, "eV_Å²": {"r²SCAN": 163.0, "ZBL": 196.0}}, "Ta on Sc": {"energy_in_the_laboratory_eV": 503, "eV_Å²": {"r²SCAN": 655.0, "ZBL": 791.0}}}}, {"energy_eV": 300, "area_Å²": {"r²SCAN": 2.6, "LDA": 2.58, "PBE0": 2.61, "ωB97M-V": 2.61, "MP2": 2.59, "CCSD(T)": 2.61, "ZBL": 3.01, "Kr–C": 2.78, "Molière": 3.2}, "formulas'_errors_in_%_of_r²SCAN's_area": {"ZBL": 15.7, "Kr–C": 6.9, "Molière": 22.9}, "nuclear_stopping": {"Sc on Ta": {"energy_in_the_laboratory_eV": 375, "eV_Å²": {"r²SCAN": 311.0, "ZBL": 360.0}}, "Ta on Sc": {"energy_in_the_laboratory_eV": 1508, "eV_Å²": {"r²SCAN": 1250.0, "ZBL": 1450.0}}}}, {"energy_eV": 1000, "area_Å²": {"r²SCAN": 1.46, "LDA": 1.45, "PBE0": 1.46, "ωB97M-V": 1.46, "MP2": 1.45, "CCSD(T)": 1.45, "ZBL": 1.63, "Kr–C": 1.52, "Molière": 1.8}, "formulas'_errors_in_%_of_r²SCAN's_area": {"ZBL": 11.7, "Kr–C": 4.4, "Molière": 23.6}, "nuclear_stopping": {"Sc on Ta": {"energy_in_the_laboratory_eV": 1248, "eV_Å²": {"r²SCAN": 579.0, "ZBL": 647.0}}, "Ta on Sc": {"energy_in_the_laboratory_eV": 5025, "eV_Å²": {"r²SCAN": 2330.0, "ZBL": 2600.0}}}}, {"energy_eV": 3000, "area_Å²": {"r²SCAN": 0.77, "LDA": 0.768, "PBE0": 0.77, "ωB97M-V": 0.77, "MP2": 0.769, "CCSD(T)": 0.77, "ZBL": 0.848, "Kr–C": 0.799, "Molière": 0.938}, "formulas'_errors_in_%_of_r²SCAN's_area": {"ZBL": 10.1, "Kr–C": 3.7, "Molière": 21.7}, "nuclear_stopping": {"Sc on Ta": {"energy_in_the_laboratory_eV": 3745, "eV_Å²": {"r²SCAN": 919.0, "ZBL": 1010.0}}, "Ta on Sc": {"energy_in_the_laboratory_eV": 15075, "eV_Å²": {"r²SCAN": 3700.0, "ZBL": 4070.0}}}}]}, "electronic_states": {"about": "In r²SCAN. The screening is the energy as a share of the bare nuclei's repulsion. The spin is the excess of electrons with one spin over those with the other, or 2S. Where S² is well over S(S + 1), the determinant mixes several spin states, and its spin needn't be the true ground state's. Other methods' spins are given where their lowest configuration's differs. A dipole is positive if the second atom's end is. The next configuration's energy is over the lowest's, and is given only where one that was run lies within 1 eV. It has to differ in its numbers of σ, π, δ or φ electrons, or of doubly filled orbitals.", "values": [{"distance_Å": 0.3, "screening": 0.118, "electrons": "34 σ, 40 π, 16 δ, 4 φ", "spin": 0, "S²": 0.0, "highest_filled_level_eV": -5.81, "dipole_D": -2.17, "starts_tried": 5}, {"distance_Å": 0.35, "screening": 0.0916, "electrons": "34 σ, 40 π, 16 δ, 4 φ", "spin": 0, "S²": 0.0, "highest_filled_level_eV": -6.58, "dipole_D": -0.26, "starts_tried": 8}, {"distance_Å": 0.4, "screening": 0.0716, "electrons": "34 σ, 40 π, 16 δ, 4 φ", "spin": 0, "S²": 0.0, "highest_filled_level_eV": -6.31, "dipole_D": 0.02, "starts_tried": 7}, {"distance_Å": 0.45, "screening": 0.0562, "electrons": "34 σ, 40 π, 16 δ, 4 φ", "spin": 0, "S²": 0.0, "highest_filled_level_eV": -6.23, "dipole_D": -0.3, "starts_tried": 7}, {"distance_Å": 0.5, "screening": 0.0446, "electrons": "34 σ, 40 π, 16 δ, 4 φ", "spin": 0, "S²": 0.0, "highest_filled_level_eV": -6.18, "dipole_D": -0.46, "starts_tried": 7}, {"distance_Å": 0.6, "screening": 0.0293, "electrons": "34 σ, 40 π, 16 δ, 4 φ", "spin": 0, "S²": 0.0, "highest_filled_level_eV": -6.22, "dipole_D": -0.3, "starts_tried": 8}, {"distance_Å": 0.7, "screening": 0.0197, "electrons": "34 σ, 40 π, 16 δ, 4 φ", "spin": 0, "S²": 0.0, "highest_filled_level_eV": -5.99, "dipole_D": 0.09, "starts_tried": 9}, {"distance_Å": 0.8, "screening": 0.0132, "electrons": "34 σ, 40 π, 16 δ, 4 φ", "spin": 0, "S²": 0.0, "highest_filled_level_eV": -5.36, "dipole_D": 0.47, "next_configuration_eV": 0.38, "starts_tried": 11}, {"distance_Å": 0.9, "screening": 0.00888, "electrons": "36 σ, 38 π, 16 δ, 4 φ", "spin": 2, "S²": 2.01, "highest_filled_level_eV": -5.08, "dipole_D": -0.4, "next_configuration_eV": 0.73, "starts_tried": 15}, {"distance_Å": 1.0, "screening": 0.00603, "electrons": "36 σ, 38 π, 16 δ, 4 φ", "spin": 2, "S²": 2.01, "highest_filled_level_eV": -4.91, "dipole_D": 0.06, "starts_tried": 17}, {"distance_Å": 1.1, "screening": 0.00414, "electrons": "36 σ, 38 π, 16 δ, 4 φ", "spin": 2, "S²": 2.01, "highest_filled_level_eV": -3.86, "dipole_D": 0.18, "next_configuration_eV": 0.42, "starts_tried": 22}, {"distance_Å": 1.2, "screening": 0.00283, "electrons": "36 σ, 39 π, 15 δ, 4 φ", "spin": 2, "S²": 2.01, "highest_filled_level_eV": -3.55, "dipole_D": -0.11, "next_configuration_eV": 0.19, "starts_tried": 20}, {"distance_Å": 1.3, "screening": 0.00188, "electrons": "36 σ, 40 π, 14 δ, 4 φ", "spin": 0, "S²": 1.01, "highest_filled_level_eV": -3.65, "dipole_D": -0.7, "spin_in_other_methods": {"LDA": 2, "PBE0": 2, "ωB97M-V": 2, "Hartree–Fock": 2, "MP2": 2, "CCSD(T)": 2}, "next_configuration_eV": 0.39, "starts_tried": 20}, {"distance_Å": 1.4, "screening": 0.00118, "electrons": "36 σ, 40 π, 14 δ, 4 φ", "spin": 0, "S²": 1.01, "highest_filled_level_eV": -3.47, "dipole_D": -1.12, "spin_in_other_methods": {"LDA": 2, "PBE0": 2, "ωB97M-V": 2, "Hartree–Fock": 2, "MP2": 2, "CCSD(T)": 2}, "next_configuration_eV": 0.54, "starts_tried": 19}, {"distance_Å": 1.5, "screening": 0.000696, "electrons": "36 σ, 40 π, 14 δ, 4 φ", "spin": 0, "S²": 1.01, "highest_filled_level_eV": -3.1, "dipole_D": -1.52, "spin_in_other_methods": {"LDA": 2, "PBE0": 2, "ωB97M-V": 2, "Hartree–Fock": 2, "MP2": 2, "CCSD(T)": 2}, "next_configuration_eV": 0.52, "starts_tried": 18}, {"distance_Å": 1.6, "screening": 0.000365, "electrons": "36 σ, 40 π, 14 δ, 4 φ", "spin": 0, "S²": 1.01, "highest_filled_level_eV": -2.86, "dipole_D": -1.94, "spin_in_other_methods": {"LDA": 2, "PBE0": 2, "ωB97M-V": 2, "Hartree–Fock": 2, "CCSD(T)": 2}, "next_configuration_eV": 0.51, "starts_tried": 20}, {"distance_Å": 1.8, "screening": 3.04e-06, "electrons": "37 σ, 40 π, 13 δ, 4 φ", "spin": 2, "S²": 2.04, "highest_filled_level_eV": -3.26, "dipole_D": -3.9, "spin_in_other_methods": {"MP2": 0}, "next_configuration_eV": 0.25, "starts_tried": 21}, {"distance_Å": 2.0, "screening": -0.000159, "electrons": "37 σ, 40 π, 13 δ, 4 φ", "spin": 2, "S²": 2.06, "highest_filled_level_eV": -3.29, "dipole_D": -3.49, "spin_in_other_methods": {"Hartree–Fock": 4, "MP2": 0}, "next_configuration_eV": 0.48, "starts_tried": 24}, {"distance_Å": 2.2, "screening": -0.000212, "electrons": "37 σ, 40 π, 13 δ, 4 φ", "spin": 2, "S²": 2.06, "highest_filled_level_eV": -3.2, "dipole_D": -2.94, "spin_in_other_methods": {"Hartree–Fock": 4, "MP2": 6, "CCSD(T)": 6}, "next_configuration_eV": 0.25, "starts_tried": 21}]}, "convergence_with_the_basis": [{"distance_Å": 0.45, "r²SCAN_eV": {"double_zeta": 2786.3, "triple_zeta": 2755.9, "quadruple_zeta": 2753.0}, "triple_over_quadruple_in_%": 0.1}, {"distance_Å": 0.8, "r²SCAN_eV": {"double_zeta": 374.2, "triple_zeta": 364.2, "quadruple_zeta": 362.8}, "triple_over_quadruple_in_%": 0.4}, {"distance_Å": 1.3, "r²SCAN_eV": {"double_zeta": 33.28, "triple_zeta": 31.85, "quadruple_zeta": 31.47}, "triple_over_quadruple_in_%": 1.2}, {"distance_Å": 1.6, "r²SCAN_eV": {"double_zeta": 5.502, "triple_zeta": 5.04, "quadruple_zeta": 4.941}, "triple_over_quadruple_in_%": 2.0}], "against_VASP": {"about": "How close VASP's PAW files can come. These are other runs than those above: r²SCAN without spin and with Fermi smearing of 0.3 eV, for the pair and its atoms, so that both codes treat spin and occupations alike. The values are free energies. VASP had its PBE-made files, a cubic box of 11 Å and the stated cutoff. Its error is against PySCF with all electrons, and includes those of its frozen cores, its overlapping spheres, its cutoff and its box, and that of PySCF's basis. The box's reached 3.5% in tests with Cs, at 3 eV. VASP's error is given as a percentage only where the all-electron repulsion is over 3 eV. A null is a run that didn't converge or finish, as VASP's may not where its spheres overlap far.", "values": [{"distance_Å": 1.0, "all_electrons_eV": 132.3, "VASP_eV": {"Sc and Ta at 400 eV": 13.93, "Sc_sv and Ta_pv at 400 eV": 180.5, "Sc_sv_GW and Ta_sv_GW at 900 eV": 142.1}, "error_in_%": {"Sc and Ta at 400 eV": -89.5, "Sc_sv and Ta_pv at 400 eV": 36.5, "Sc_sv_GW and Ta_sv_GW at 900 eV": 7.4}}, {"distance_Å": 1.1, "all_electrons_eV": 82.16, "VASP_eV": {"Sc and Ta at 400 eV": 8.004, "Sc_sv and Ta_pv at 400 eV": 114.2, "Sc_sv_GW and Ta_sv_GW at 900 eV": 90.27}, "error_in_%": {"Sc and Ta at 400 eV": -90.3, "Sc_sv and Ta_pv at 400 eV": 39.0, "Sc_sv_GW and Ta_sv_GW at 900 eV": 9.9}}, {"distance_Å": 1.2, "all_electrons_eV": 51.0, "VASP_eV": {"Sc and Ta at 400 eV": 3.934, "Sc_sv and Ta_pv at 400 eV": 70.35, "Sc_sv_GW and Ta_sv_GW at 900 eV": 55.97}, "error_in_%": {"Sc and Ta at 400 eV": -92.3, "Sc_sv and Ta_pv at 400 eV": 38.0, "Sc_sv_GW and Ta_sv_GW at 900 eV": 9.7}}, {"distance_Å": 1.3, "all_electrons_eV": 30.91, "VASP_eV": {"Sc and Ta at 400 eV": 0.886, "Sc_sv and Ta_pv at 400 eV": 41.59, "Sc_sv_GW and Ta_sv_GW at 900 eV": 33.49}, "error_in_%": {"Sc and Ta at 400 eV": -97.1, "Sc_sv and Ta_pv at 400 eV": 34.6, "Sc_sv_GW and Ta_sv_GW at 900 eV": 8.3}}, {"distance_Å": 1.4, "all_electrons_eV": 17.83, "VASP_eV": {"Sc and Ta at 400 eV": -1.373, "Sc_sv and Ta_pv at 400 eV": 23.16, "Sc_sv_GW and Ta_sv_GW at 900 eV": 19.07}, "error_in_%": {"Sc and Ta at 400 eV": -107.7, "Sc_sv and Ta_pv at 400 eV": 29.9, "Sc_sv_GW and Ta_sv_GW at 900 eV": 7.0}}, {"distance_Å": 1.5, "all_electrons_eV": 9.402, "VASP_eV": {"Sc and Ta at 400 eV": -2.808, "Sc_sv and Ta_pv at 400 eV": 11.9, "Sc_sv_GW and Ta_sv_GW at 900 eV": 10.02}, "error_in_%": {"Sc and Ta at 400 eV": -129.9, "Sc_sv and Ta_pv at 400 eV": 26.6, "Sc_sv_GW and Ta_sv_GW at 900 eV": 6.6}}, {"distance_Å": 1.6, "all_electrons_eV": 4.102, "VASP_eV": {"Sc and Ta at 400 eV": -3.559, "Sc_sv and Ta_pv at 400 eV": 5.306, "Sc_sv_GW and Ta_sv_GW at 900 eV": 4.427}, "error_in_%": {"Sc and Ta at 400 eV": -186.8, "Sc_sv and Ta_pv at 400 eV": 29.4, "Sc_sv_GW and Ta_sv_GW at 900 eV": 7.9}}, {"distance_Å": 1.8, "all_electrons_eV": -1.02, "VASP_eV": {"Sc and Ta at 400 eV": -3.939, "Sc_sv and Ta_pv at 400 eV": -0.622, "Sc_sv_GW and Ta_sv_GW at 900 eV": -0.939}}, {"distance_Å": 2.0, "all_electrons_eV": -2.716, "VASP_eV": {"Sc and Ta at 400 eV": -3.845, "Sc_sv and Ta_pv at 400 eV": -2.539, "Sc_sv_GW and Ta_sv_GW at 900 eV": -2.706}}, {"distance_Å": 2.2, "all_electrons_eV": -3.146, "VASP_eV": {"Sc and Ta at 400 eV": -3.611, "Sc_sv and Ta_pv at 400 eV": -3.054, "Sc_sv_GW and Ta_sv_GW at 900 eV": -3.138}}]}, "notes_on_the_results": {"doubts": ["At 2 Å a coupled-cluster amplitude is over 0.25, so one determinant describes the pair poorly, and MP2 and CCSD(T) are less sure there.", "At 1.4, 1.5, 1.6, 2 Å MP2 is over 1.5 eV and over 10% from CCSD(T), so its second order isn't enough there."]}, "run_times": ["a free atom's levels in PySCF, in r²SCAN and then Hartree–Fock, to choose its frozen core, 2 runs (1 atoms): 15 to 37 s each on 16 vCPUs (AMD EPYC).", "all-electron runs of a free atom in PySCF: a search of its configurations in r²SCAN, and then LDA, PBE0, ωB97M-V, Hartree–Fock, MP2 and CCSD(T), 2 runs (1 atoms): 42 to 904 s each on 16 vCPUs (AMD EPYC).", "all-electron runs of the pair at each distance in PySCF: a search of its configurations in r²SCAN, and then LDA, PBE0, ωB97M-V, Hartree–Fock, MP2 and CCSD(T) (2 atoms): 15,746 s on 32 vCPUs (Intel Xeon).", "a search of the pair's configurations, in all-electron Hartree–Fock in PySCF (2 atoms): 9,873 s on 16 vCPUs (AMD EPYC).", "all-electron runs of a free atom in PySCF, from each high-spin filling of its s and d orbitals: r²SCAN, LDA, PBE0, ωB97M-V, Hartree–Fock, MP2 and CCSD(T), 2 runs (1 atoms): 57 to 294 s each on 16 vCPUs (AMD EPYC).", "all-electron r²SCAN single points without spin in PySCF, of the pair and its atoms (2 atoms): 366 s on 16 vCPUs (AMD EPYC)."]}